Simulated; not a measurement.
{"formula": "Ga2TeS2", "space_group": "Cc", "property": "band gap", "method": {"name": "HSE06, without phonons or spin–orbit coupling, but for the values that name the coupling", "program": "dft", "known_error": "In our tests on 150 semiconductors to which it gave 1 to 4 eV, HSE06 missed the measured gap by 0.3 eV on average, and was up to about 1 eV too narrow in ionic ones."}, "notes": ["The change that spin–orbit coupling makes to the gap is from HSE06 made self-consistent with it.", "In our tests on 16 gaps under 4 eV, HSE06 with the coupling was 0.2 eV narrower than measured on average, and it can be 1 eV narrower in an ionic crystal."], "caution": "The crystal's structure or ground state is in some doubt; see the notes after the results.", "values": {"band_gap_eV": 2.53, "gap_type": "direct", "valence_top_at": "Γ", "conduction_bottom_at": "Γ", "least_direct_gap_eV": 2.53, "band_gap_with_spin_orbit_eV": 2.37, "least_direct_gap_with_spin_orbit_eV": 2.37}, "structure": {"cell": {"a": 11.956, "b": 6.483, "c": 7.385, "beta": 119.77}, "sites": [["Ga", "4a", 0, 0.0707, 0], ["Ga", "4a", 0.1481, 0.4065, 0.4809], ["Te", "4a", 0.3529, 0.3598, 0.0979], ["S", "4a", 0.0313, 0.4126, 0.1149], ["S", "4a", 0.1877, 0.0886, 0.6061]], "relaxed_in": "r²SCAN+rVV10", "starting_structure": "a calculated one from the Open Quantum Materials Database"}, "ground_state": {"method": "r²SCAN+rVV10", "program": "dft", "energy_above_hull_meV_per_atom": 58, "band_gap_eV": 1.98, "band_gap_with_spin_orbit_eV": 1.87, "magnetic_order": "none"}, "notes_on_the_results": {"notes": ["The remaining notes are on the crystal's structure and ground state.", "The crystal lies 58 meV per atom above another structure of this formula, one from the Materials Project in space group I4_1md."]}, "run_times": {"this_property": ["HSE06 single point with band energies, 2 runs (10 atoms): 13 s (16 k-points, bands at 1 k-point) and 19 s (36 k-points, bands at 4 k-points) on 16 vCPUs (AMD EPYC).", "HSE06+SOC single point with band energies (10 atoms, 16 k-points, bands at 1 k-point): 57 s on 16 vCPUs (AMD EPYC).", "Together these used 24 vCPU-minutes."]}}